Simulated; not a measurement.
{"formula": "La3Pd2In3", "space_group": "C2/m", "property": "electric field gradients and quadrupole couplings", "method": {"name": "r²SCAN", "program": "our DFT code", "known_error": "In our tests on 74 crystals, 83 quadrupole couplings of various elements lay typically 10% from the measured ones, and within 25% four times in five, though small ones can be far off."}, "notes": ["The gradients are for atoms at rest. Vzz is the tensor's principal value of largest size. A coupling is the size of eQVzz/h, for the isotope's tabulated quadrupole moment Q (Stone, IAEA, INDC(NDS)-0833, 2021). A site's number counts its element's sites in the structure's order.", "Spin–orbit coupling is left out, which can move the gradients at and beside In. In our tests it moved some heavy elements' by next to nothing, and Bi's in Bi₂Se₃ by over half.", "The gradient at Pd is what is left of large parts that cancel. In our repeats of gradients over 0.3 × 10²¹ V/m² that passed our other checks, our DFT code's and VASP's sizes differed by over a quarter at 3 of 36 sites of Pd and 12 of 55 of Pt."], "caution": "Some of these results are doubtful; see the notes after them.", "structure": {"cell": {"a": 17.452, "b": 4.69, "c": 5.326, "beta": 101.82}, "sites": [["La", "2a", 0, 0, 0], ["La", "4i", 0.1592, 0, 0.5914], ["Pd", "4i", 0.2232, 0, 0.1289], ["In", "2d", 0, 0.5, 0.5], ["In", "4i", 0.3616, 0, 0.923]], "relaxed_in": "r²SCAN", "starting_structure": "a calculated one from the Alexandria database"}, "values": {"sites": {"La1": {"Vzz_1e21_V_per_m2": 7.51, "asymmetry": 0.57, "isotope": "139La", "quadrupole_coupling_size_MHz": 37.4, "highest_NQR_line_MHz": 7.74}, "La2": {"Vzz_1e21_V_per_m2": 4.49, "asymmetry": 0.43, "isotope": "139La", "quadrupole_coupling_size_MHz": 22.4, "highest_NQR_line_MHz": 4.7}, "Pd": {"Vzz_1e21_V_per_m2": 18.0, "asymmetry": 0.28, "isotope": "105Pd", "quadrupole_coupling_size_MHz": 287, "highest_NQR_line_MHz": 85.0}, "In1": {"Vzz_1e21_V_per_m2": -12.9, "asymmetry": 0.28, "Vzz_axis": "along b", "isotope": "115In", "quadrupole_coupling_size_MHz": 241, "highest_NQR_line_MHz": 40.0}, "In2": {"Vzz_1e21_V_per_m2": 9.97, "asymmetry": 0.77, "Vzz_axis": "at 77° to its shortest bond (to Pd)", "isotope": "115In", "quadrupole_coupling_size_MHz": 186, "highest_NQR_line_MHz": 29.5}}}, "ground_state": {"method": "r²SCAN", "program": "our DFT code", "energy_above_hull_meV_per_atom": 68, "magnetic_order": "none"}, "notes_on_the_results": {"notes": ["By Löwdin's projections, In1's p orbital along the axis of Vzz holds 0.86 electrons, and the two across it 0.65 each on average; In2's p orbital along the axis of Vzz holds 0.70 electrons, and the two across it 0.79 each on average. These counts move charge from anions to cations, so they compare only between sites with like neighbours, and to about 0.03 electron. In our tests such counts followed large changes of a gradient, but not always those of about 10%.", "At La1, La2 and Pd, a coarser mesh of k-points may change the gradient by up to a quarter, or by 0.04 × 10²¹ V/m² where it is small.", "The remaining notes are on the crystal's structure and ground state.", "Another structure of this formula, one from Alexandria in space group P-62m, lies 17 meV per atom below the crystal."]}, "run_times": {"this_property": ["Our DFT code, r²SCAN single point with electric field gradients, 2 runs (8 atoms): 32 s (972 k-points) and 77 s (2,080 k-points) on 16 vCPUs (Intel Xeon).", "Our DFT code, r²SCAN single point (8 atoms, 450 k-points): 32 s on 16 vCPUs (Intel Xeon).", "Together these used 38 vCPU-minutes."]}}